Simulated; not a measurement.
{"formula": "W2RhPt6", "space_group": "C2/m", "property": "relaxed structure and formation energy", "method": {"name": "r²SCAN", "program": "our DFT code", "known_error": "On alloys and other crystals with few anions or none in our tests, it missed measured formation enthalpies by 0.05 eV per atom and volumes by 1.5% on average. Its competing phases and elements may have used any of our builds. Put on one zero, their energies agreed within 0.13 meV per atom in nine of ten, but about one magnetic run in fifty ended in another state."}, "notes": ["A learned potential took the relaxation's first steps, and DFT finished it. No distortion of lower symmetry was looked for, except any that an order of spins or orbitals brings, so the crystal may be unstable against one.", "The values with spin–orbit coupling rest on a further run, with no atom moved. All the others leave it out. In our tests on six compounds, our DFT code and VASP differed by 0.01 eV per atom on average in the coupling's effect on the formation energy.", "The hull is built from a list of measured and predicted phases of these elements, in the same method. Most of those were relaxed by a learned potential and then loosely by DFT, which in a few left the potential's cell as it was.", "In our tests the cohesive energies of 22 transition metals missed by 0.4 eV per atom on average, and a compound carries its elements' errors in proportion.", "The states at the Fermi level are averaged over about 0.1 eV.", "A label such as Pt1 counts that element's sites, in the structure's order.", "The formation energy is relative to bcc W, fcc Rh and fcc Pt.", "Our list of phases has no other structure of this formula, so none was compared."], "structure": {"cell": {"a": 12.147, "b": 2.762, "c": 8.322, "beta": 103.23}, "sites": [["W", "4i", 0.3334, 0, 0.7785], ["Rh", "2a", 0, 0, 0], ["Pt", "4i", 0.0051, 0, 0.329], ["Pt", "4i", 0.3299, 0, 0.4405], ["Pt", "4i", 0.3326, 0, 0.1052]], "relaxed_in": "r²SCAN", "before_relaxation": {"source": "a calculated one from the Alexandria database", "space_group": "C2/m", "cell": {"a": 12.25, "b": 2.781, "c": 8.387, "beta": 103.15}, "sites": [["W", "4i", 0.3336, 0, 0.7785], ["Rh", "2a", 0, 0, 0], ["Pt", "4i", 0.0047, 0, 0.3291], ["Pt", "4i", 0.33, 0, 0.441], ["Pt", "4i", 0.3321, 0, 0.1054]]}}, "values": {"formation_energy_eV_per_atom": -0.203, "energy_above_hull_meV_per_atom": 90, "cohesive_energy_eV_per_atom": 6.36, "band_gap_eV": 0.0, "states_at_fermi_level_per_eV_per_atom": 0.77, "unenhanced_sommerfeld_coefficient_mJ_per_K2_per_mol_of_atoms": 1.82, "density_g_per_cm3": 20.05, "volume_Å3_per_atom": 15.1, "magnetic_order": "none", "formation_energy_with_spin_orbit_eV_per_atom": -0.184, "band_gap_with_spin_orbit_eV": 0.0, "states_at_fermi_level_with_spin_orbit_per_eV_per_atom": 0.81, "dimensions_of_bonding": 3, "is_polar": false, "nearest_neighbours_Å": {"W–Pt": 2.71, "Pt–Pt": 2.72, "Rh–Pt": 2.72}, "neighbours": {"W": "8 Pt at 2.71 to 2.80 Å, 2 W at 2.76 Å and 2 Rh at 2.77 Å [cuboctahedron]", "Rh": "6 Pt (2 at 2.72 and 4 at 2.76 Å), 2 Rh at 2.76 Å and 4 W at 2.77 Å [cuboctahedron]", "Pt1": "2 W at 2.71 Å, 1 Rh at 2.72 Å and 9 Pt at 2.76 to 2.88 Å [cuboctahedron]", "Pt2": "3 W (2 at 2.74 and 1 at 2.80 Å) and 9 Pt at 2.74 to 2.86 Å [cuboctahedron]", "Pt3": "7 Pt at 2.72 to 2.83 Å, 3 W (1 at 2.72 and 2 at 2.79 Å) and 2 Rh at 2.76 Å [cuboctahedron]"}, "lowest_mixture_of_other_formulas": [{"formula": "WPt2", "space_group": "Immm", "share_of_atoms": 0.5, "formation_energy_eV_per_atom": -0.348, "structure_is_from": "the Materials Project"}, {"formula": "WRh2Pt6", "space_group": "P4_2/mnm", "share_of_atoms": 0.5, "formation_energy_eV_per_atom": -0.237, "structure_is_by_analogy": true}], "energy_above_that_mixture_meV_per_atom": 90}, "notes_on_the_results": {"notes": ["No lower state came from starting with parallel or opposed spins."]}, "run_times": {"relaxation_and_ground_state": ["The learned potential PET-MAD, first guess at the structure, which DFT may not use (9 atoms): 12 s on 4 vCPUs (AMD EPYC).", "Our DFT code, r²SCAN single point, 5 runs (9 atoms): from 9 s (320 k-points, light settings) to 15 s (300 k-points, light settings) on 4 vCPUs, summing to 63 s.", "Our DFT code, r²SCAN single point, 17 runs: from 7 s (9 atoms, 270 k-points, spin-polarised, light settings) to 33 s (18 atoms, 162 k-points, spin-polarised, light settings) on 16 vCPUs, summing to 4.0 min.", "Our DFT code, r²SCAN relaxation, 2 runs (9 atoms): 12 s (300 k-points, 6 steps) and 27 s (750 k-points, 4 steps) on 16 vCPUs.", "Our DFT code, r²SCAN single point with band energies (9 atoms, 405 k-points, bands at 497 k-points): 17 s on 16 vCPUs (AMD EPYC).", "Our DFT code, r²SCAN single point with density of states (9 atoms, 144 k-points, 1,152-point k-mesh for the density of states): 8 s on 16 vCPUs (AMD EPYC).", "Our DFT code, r²SCAN+SOC single point with density of states (9 atoms, 144 k-points, 1,152-point k-mesh for the density of states): 37 s on 16 vCPUs (AMD EPYC).", "Together these used 95 vCPU-minutes."]}}